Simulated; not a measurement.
{"formula": "RbOsV2O8", "space_group": "P-1", "property": "refractive index and optical absorption", "method": {"name": "r²SCAN by independent particles, moved to HSE06's gap, without excitons, local fields, phonons or spin–orbit coupling", "program": "dft", "known_error": "We have no test on magnets, and in our tests on 54 other crystals with direct gaps over 1.2 eV, it missed the refractive index measured below the gap by 3% on average."}, "notes": ["Spin–orbit coupling, which is left out, may change the gap and this spectrum.", "The onsets share the error of HSE06's gap. In our one test on a magnet of a 4d or 5d metal HSE06's gap was about 2 eV wider than the measured one, and in 44 magnetic insulators of 3d metals it missed by 0.7 eV on average.", "The remaining notes are on the crystal's structure and ground state.", "The crystal's structure is within 0.1 Å of space group C2/m.", "The magnetic orders were compared without spin–orbit coupling, which is strong on Os, and can change which is lowest.", "r²SCAN can choose the wrong magnetic order, or give one to a crystal that really has none."], "caution": "Some of these results are doubtful; see the notes after them.", "structure": {"cell": {"a": 5.257, "b": 5.269, "c": 8.04, "alpha": 86.67, "beta": 86.69, "gamma": 64.24}, "sites": [["Rb", "1a", 0, 0, 0], ["Os", "1b", 0, 0, 0.5], ["V", "2i", 0.3665, 0.3686, 0.3026], ["O", "2i", 0.2119, 0.2138, 0.4441], ["O", "2i", 0.2195, 0.7343, 0.3329], ["O", "2i", 0.2665, 0.7885, 0.6683], ["O", "2i", 0.3175, 0.3234, 0.1123]], "relaxed_in": "r²SCAN", "starting_structure": "a calculated one from the Alexandria database"}, "values": {"refractive_index_at_long_wavelengths": 2.18, "electronic_permittivity": 4.75, "refractive_index_at_589_nm": 2.51, "refractive_index_at_589_nm_by_polarisation": {"perpendicular to the ab plane": 2.19, "at 23° from b": 2.4, "at 49° from a": 2.93}, "birefringence_at_long_wavelengths": 0.215, "birefringence_at_589_nm": 0.738, "abbe_number": null, "onset_of_direct_absorption_at_1_per_μm_eV": 2.04, "onset_above_band_gap_eV": 0.07, "onset_of_direct_absorption_at_10_per_μm_eV": 2.43, "direct_absorption_at_589_nm_per_μm": 4.0, "efficiency_of_an_ideal_solar_cell_0.5_μm_thick_by_direct_absorption_percent": 19.8}, "ground_state": {"method": "r²SCAN", "program": "dft", "energy_above_hull_meV_per_atom": 4, "magnetic_order": "antiferromagnetic"}, "notes_on_the_results": {"notes": ["Every transition is moved up by 1.16 eV, which makes the least direct gap 2.04 eV, as in HSE06. The band gap in HSE06 is 1.97 eV, and without phonons nothing is absorbed between the two.", "The transition across r²SCAN's least direct gap is weak: its Kane energy 2|p|²/m is 0.18 eV, as a mean over polarisations. No transition at that point up to 3.0 eV higher has a mean Kane energy of 1 eV.", "Some polarisation reaches 1 per μm at 2.04 eV, and at 2.70 eV all of them do, a spread of 0.66 eV. The first polarisation lies at 53° from b and the last perpendicular to the ab plane, 88° apart.", "Up to 9 eV, the mean ε₂, smoothed by 0.1 eV, has peaks of 4.3 at 2.7 eV, 7.2 at 4.4 eV, 4.4 at 6.1 eV and 3.4 at 8.3 eV.", "Light of 589 nm lies above the direct gap, so the index there is the real part of a complex one, which we haven't tested and which can change fast with the wavelength. The mean index rises by 0.2955 from 656 to 486 nm, for an Abbe number of 5.1, which doesn't count, since the crystal absorbs at or near those wavelengths.", "The mean indices, the absorption, its onsets and the efficiency are from n and k averaged over the three principal polarisations, whose permittivities are the eigenvalues of the complex tensor. The electronic permittivity is the mean of those eigenvalues in the static limit, and so needn't be the mean index squared. At 589 nm the three polarisations have indices of 2.19, 2.42 and 2.92, and coefficients 4πk/λ of 0.02, 0.46 and 11 per μm. The principal polarisations aren't all linear here, so their indices differ from those of linear ones, which give the birefringence. The onsets that are given for single polarisations are for linear ones, which needn't be these. Where the polarisations differ much, a real film or powder can be far from their mean, depending on its grains' size and orientation.", "Sunlight (AM1.5G) offers 15.2 mA/cm² above the band gap of 1.97 eV, of which a film 500 nm thick on a mirror, with no reflection at its front, absorbs 12.9 by direct transitions. With only the radiative loss of a perfect absorber with that gap, a film's efficiency would be 19.8%. That is as uncertain as the absorption near the edge.", "The shift exceeds the gap that it corrects, so the strength of the absorption near the edge is uncertain. Where that absorption is strong, the index is uncertain too, even at long wavelengths. In a magnet one shift for all transitions is crude, and those within an ion's own shell, which colour many such crystals, are missing. If p, d or f levels of Os form a band edge, spin–orbit coupling mixes them, which can brighten a weak or forbidden transition, though not one that parity forbids, and can shrink the spread between polarisations.", "The remaining notes are on the crystal's structure and ground state.", "The crystal's relaxation began in space group P-3m1 with 12 atoms in the primitive cell, and didn't keep that symmetry.", "Without a U, the gap in r²SCAN of a compound with moments on an open d shell can be several times too narrow."]}, "run_times": {"this_property": ["HSE06 single point with band energies (24 atoms, 24 k-points, bands at 6 k-points, spin-polarised): 1.8 min on 16 vCPUs (Intel Xeon).", "PBEsol+U single point (24 atoms, 12 k-points, spin-polarised): 25 s on 4 vCPUs (Intel Xeon).", "PBEsol+U single point (24 atoms, 12 k-points, spin-polarised): 10 s on 16 vCPUs (Intel Xeon).", "HSE06 single point with band energies, 2 runs (24 atoms, 24 k-points, bands at 6 k-points, spin-polarised): 20 to 25 min each on 16 vCPUs (Intel Xeon).", "PBEsol+U search for the lowest filling of the orbitals (24 atoms, 12 k-points, spin-polarised, light settings): 14 s on 4 vCPUs (Intel Xeon).", "r²SCAN single point with independent-particle optics (24 atoms, 120 k-points, 111 empty bands, k·p interpolation between the k-points, spin-polarised): 38 min on 16 vCPUs (Intel Xeon).", "r²SCAN single point with independent-particle optics (24 atoms, 120 k-points, 1 k-point for the optics, 63 empty bands, spin-polarised): 4.3 min on 4 vCPUs (Intel Xeon).", "Together these used 23 vCPU-hours."]}}